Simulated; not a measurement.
{"property": "binding of a point defect to a dislocation", "host": "Ge", "host_structure": "diamond-cubic", "dislocation": "90° Shockley partial", "burgers_vector": "1/6⟨112⟩, 2.32 Å long", "line": "⟨110⟩", "glide_plane": "{111}", "form": "glide set, with the single-period reconstruction, which in r²SCAN lies 0.05 eV/Å above the lowest form found", "defect": "Te in place of Ge", "series": ["Substitutes for Ge, and its vacancy, at the 90° Shockley partial (single period) in Ge, by defect", "Te in place of Ge at the dislocations of Ge, by dislocation", "Substitutional Te at the 90° Shockley partial (single period) in diamond-cubic elements, by host"], "definition": "The defect's energy in the perfect crystal less that at its best place found at the core, each over the same cell without it, so that a positive value means attraction. The defect is defined by the atoms added and removed, and may take any shape. The main value has the Fermi level at the middle of each method's own gap, and on each side the charge that HSE06 makes stable there, among those found. The cores' own bands keep their filling.", "cell": "A periodic cell of 576 atoms, 16.1 Å long along the line, has two straight dislocations of opposite sign, joined by a ribbon of intrinsic stacking fault. Each lies 20 Å from the nearest other, and the cell was strained to cancel its mean stress, except along the line. One dislocation takes the defect.", "method": "Plane-wave PAW DFT in our DFT code, at 0 K, with no vibrations or spin–orbit coupling. Every run has a cutoff of 330 eV (the middle of its fade, and below the program's default for many elements), with our DFT code's larger frozen core for Ge, and Gaussian smearing of 0.01 eV. r²SCAN relaxed the structures, at its own lattice. The values in HSE06 and a dielectric-dependent r²SCAN hybrid (5.6% exact exchange, which is 1/ε∞ in r²SCAN) are single points on those. Each supercell's energy follows our DFT code's search for lower electronic states, magnetic ones included. The reference is a perfect supercell of 576 atoms with the same length along the line. Forces are under 0.02 eV/Å, at the k-point (¼, ¼, ¼). Charged cells have Kumagai and Oba's correction, with r²SCAN's static permittivity (a mean of 17.7), and the two cells are aligned by the potential at the atoms farthest from the cores. A charge counts only where our own test finds its carriers bound to the defect, and not spread through the cell or along a core. A carrier that only a hybrid's own relaxation would trap is missed.", "search": "At the core the learned potential PET-MAD made 66 relaxations, from unlike sites and from random leaps. At each charge of the main search another learned potential relaxed 46 starts. DFT relaxed 20 structures: the lowest of those and some sites picked for their strain or bonding, and at other charges its own lowest and some with a bond opened. The perfect crystal was searched likewise, with 6 in DFT.", "known_errors": "This kind of calculation missed its small check against measurements. In Si, r²SCAN binds neutral O 44% and neutral B 90% more strongly than measured, and neutral Au 53% more weakly, though measurements average over sites. A weaker check of sites, mostly against images of nitride alloys, passed with 9 of 10: in eight cases in GaN, AlN and diamond (four from one experiment) r²SCAN puts the solute on the observed side of the core, as its size alone would, and in GaN it picks the dislocation that gathers more Al, but not the one that gathers more Mg. Binding energies in other hosts, and the charge levels, are unchecked. In 15 repeats, a cell with 1.8 times the atoms changed r²SCAN's binding by 0.025 eV (3%) on average, and by up to 0.08 eV (20%) for a charged dopant in GaAs. In 5, a longer line changed it by 0.016 eV (1%) on average. In 29 random cases, two searches from different seeds, one twice as wide and neither with exchanges of atoms, gave main values within 0.05 eV in 25. For a vacancy and an interstitial in SiC they differed by 0.6 and 0.7 eV (19 and 66%). In 6 cases the energy at some charge differed by over 0.1 eV, so the other charges and the levels are less sure. On 67 bindings in 14 semiconductors, r²SCAN in VASP differed by 0.024 eV (2%) on average, and at most by 0.18 eV (43%), for Cu in InP. That leaves out five in which VASP ended in another spin state, and those in which it gave no value. In 58 tests of r²SCAN, PBEsol and RPBE on small cells, these settings gave forces within 0.5% of those at 600 eV with the default cores.", "doubts": ["Some of these results are doubtful; see the notes after them."], "charge": {"at_the_core": 0, "in_the_perfect_crystal": 2}, "binding_energy_eV": {"r²SCAN": 1.44, "HSE06": 1.44, "dielectric-dependent r²SCAN hybrid": 1.44}, "agreement": "All find attraction. They span 0.00 eV, or 0% of their mean size.", "by_charge": {"+2": {"r²SCAN at the core": "4 Ge at 2.66–2.85 Å, 0.0 μB, and metastable, as freeing carriers to a band gains 0.53 eV", "r²SCAN in the perfect crystal": "4 Ge at 2.72 Å, 0.0 μB"}, "+1": {"r²SCAN at the core": "4 Ge at 2.67–2.84 Å, 1.0 μB, and metastable, as freeing carriers to a band gains 0.44 eV", "r²SCAN in the perfect crystal": "4 Ge at 2.74 Å, 1.0 μB"}, "0": {"r²SCAN at the core": "4 Ge at 2.66–3.06 Å, 0.0 μB", "r²SCAN in the perfect crystal": "4 Ge at 2.63–3.16 Å, 0.0 μB, and metastable, as freeing carriers to a band gains 0.42 eV"}, "−1": {"r²SCAN at the core": "leaves electrons in a band", "r²SCAN in the perfect crystal": "not calculated"}, "−2": {"r²SCAN at the core": "leaves electrons in a band", "r²SCAN in the perfect crystal": "not calculated"}}, "charge_levels": {"about": "Transitions between the charges that count, in eV above the perfect crystal's valence edge, so with no shallow, hydrogen-like ones. HSE06 has only the charges that r²SCAN makes stable, or nearly so, in or near its gap, at the core or in the crystal. The core's are given only within the window in which the clean core stays neutral, as judged by the clean array's bands and by opening a bond to trap two carriers.", "r²SCAN": {"crystal's_gap": 0.34, "in_the_perfect_crystal": {"+2/+1": 0.32}, "window": [0.02, 0.25], "at_the_core": "none found", "binding_eV_with_the_Fermi_level_at_the_window's_ends": [1.13, 1.59]}, "HSE06": {"crystal's_gap": 0.77, "in_the_perfect_crystal": {"+2/+1": 0.6}, "window": [0.04, 0.61], "at_the_core": "none found", "binding_eV_with_the_Fermi_level_at_the_window's_ends": [0.75, 1.88]}}, "by_place": {"about": "r²SCAN's binding at each unlike place that it relaxed, with the charge 0 there and in the perfect crystal. It leaves out 1 where the defect didn't hold that charge or the other dislocation changed, which may be lower.", "columns": ["x from the core's middle (Å)", "y", "the clean site's volume (% over the crystal's)", "nearest atoms", "binding (eV)"], "rows": [[-1.1, -0.6, 0.8, "4 Ge at 2.66–3.06 Å", 2.18], [1.4, -0.6, -0.6, "4 Ge at 2.65–3.01 Å", 2.15], [2.7, 0.3, 1.3, "4 Ge at 2.65–2.85 Å", 1.75], [4.7, -0.6, 0.2, "3 Ge at 2.68 Å", 1.72], [-2.3, 0.2, 1.7, "4 Ge at 2.67–2.89 Å", 1.71], [4.6, -0.6, 0.2, "4 Ge at 2.67–2.81 Å", 1.57], [0.7, 3.4, 7.0, "4 Ge at 2.73–2.88 Å", 1.2], [-0.4, -4.0, -6.1, "4 Ge at 2.64–2.72 Å", 1.08]]}, "structures_in_r²SCAN": {"about": "Of the main states. Atoms are given in Å from the guest, with z along the line, and at the core y normal to {111}. The crystal's nearest neighbours are 2.46 Å apart. A Löwdin charge depends on its basis, and suits only a comparison of the two places.", "clean_core": {"period_ang": 4.02, "in_8.03_ang_of_line": {"rings_of_3_4_5_or_7_atoms": {"5": 2, "7": 6}, "atoms_without_their_four_usual_neighbours": {}}, "shortest_and_longest_bonds_ang": {"Ge–Ge": [2.4, 2.56]}, "least_and_greatest_bond_angle_deg": [96, 134]}, "at_the_core": {"ang_from_the_core's_middle": 1.3, "side": "the extra half-plane's (compressed)", "clean_site's_Voronoi_volume_percent_over_the_crystal's": 0.8, "clean_site's_neighbours": {"Ge": 4}, "electron's_potential_energy_at_the_clean_site_over_the_far_atoms'_eV": 0.04, "nearest_atoms": "4 Ge at 2.66–3.06 Å", "ang_off_its_site": 0.36, "host_atoms_that_moved_over_0.3_bonds": 0, "Lowdin_charge_e": 0.32, "moment_added_to_the_cell_muB": 0.0, "atoms": ["Te 0.00 0.00 0.00", "Ge -1.11 0.94 -2.23", "Ge -0.40 -2.63 0.09", "Ge -1.32 0.95 2.11", "Ge 2.48 -0.01 -1.79", "Ge 2.42 -0.04 2.55", "Ge 3.44 0.84 0.36", "Ge 0.08 -0.08 3.78", "Ge -0.63 3.37 -1.90", "Ge 0.74 -3.33 -1.94", "Ge -3.47 0.15 -1.98", "Ge -0.67 3.37 2.12", "Ge 0.70 -3.38 2.14", "Ge 0.29 -0.06 -4.09", "Ge -3.62 0.13 2.05", "Ge -2.74 -3.20 0.09", "Ge 2.97 -2.41 -1.79", "Ge 2.91 -2.43 2.26"]}, "in_the_perfect_crystal": {"nearest_atoms": "4 Ge at 2.72 Å", "ang_off_its_site": 0.0, "host_atoms_that_moved_over_0.3_bonds": 0, "Lowdin_charge_e": 0.38, "moment_added_to_the_cell_muB": 0.0, "charge_correction_eV": 0.17, "atoms": ["Te 0.00 0.00 0.00", "Ge 1.28 -0.91 2.22", "Ge 1.28 -0.91 -2.22", "Ge 0.00 2.72 0.00", "Ge -2.56 -0.91 0.00", "Ge -0.03 0.02 -4.07", "Ge -0.03 0.02 4.07", "Ge 1.16 -3.35 2.01", "Ge 1.16 -3.35 -2.01", "Ge 3.55 0.02 -2.01", "Ge 3.55 0.02 2.01", "Ge -3.52 0.02 -2.06", "Ge -1.19 3.31 -2.06", "Ge -3.52 0.02 2.06", "Ge -1.19 3.31 2.06", "Ge -2.33 -3.35 0.00", "Ge 2.38 3.31 0.00"]}}, "notes_on_the_results": {"doubts": ["With the guest replaced by Ge again, the dislocation relaxed up to 0.39 eV below the clean cell in r²SCAN. In every method such a fall is taken off the binding of each state whose core has changed in that way, which the main one's hasn't. A state that is only about halfway there is unsure by the whole fall, and a level includes any difference between its two charges' falls.", "Our DFT code warned of gap_may_close in HSE06 and the dielectric-dependent r²SCAN hybrid."]}, "run_times": ["r²SCAN relaxation of the host alone in the dipole's cell, with a search for lower electronic states, in our DFT code (576 atoms): 386 s on 32 vCPUs (AMD EPYC).", "a search of a defect's sites and shapes, with the learned potential PET-MAD, 2 runs (576 atoms): 160 to 236 s each on 16 vCPUs (AMD EPYC).", "r²SCAN relaxation of the defect in the dipole's cell, with a search for lower electronic states, in our DFT code, 20 runs (576 atoms): 33 to 153 s each on one H100.", "relaxations with a learned potential, and not DFT, 9 runs (576 atoms): 2 to 7 s each on one shared H100.", "r²SCAN relaxation of the host after the guest has left, in the dipole's cell, with a search for lower electronic states, in our DFT code, 4 runs (576 atoms): 27 to 30 s each on one H100.", "HSE06 single point of the defect in the dipole's cell, with a search for lower electronic states, in our DFT code, 2 runs (576 atoms): 57 s each on one H100.", "HSE06 single point of the host alone in the dipole's cell, with a search for lower electronic states, in our DFT code (576 atoms): 48 s on one H200.", "HSE06 single point of the host after the guest has left, in the dipole's cell, with a search for lower electronic states, in our DFT code (576 atoms): 50 s on one H100.", "r²SCAN relaxation of carriers that the clean core traps, in the dipole's cell, with a search for lower electronic states, in our DFT code, 2 runs (576 atoms): 402 to 1,248 s each on 32 vCPUs (AMD EPYC).", "dielectric-dependent r²SCAN hybrid single point of the defect in the dipole's cell, with a search for lower electronic states, in our DFT code (576 atoms): 71 s on one H100.", "dielectric-dependent r²SCAN hybrid single point of the host alone in the dipole's cell, with a search for lower electronic states, in our DFT code (576 atoms): 57 s on one H200.", "r²SCAN relaxation of the host alone in the perfect supercell, with a search for lower electronic states, in our DFT code (576 atoms): 359 s on 32 vCPUs (AMD EPYC).", "r²SCAN relaxation of the defect in the perfect supercell, with a search for lower electronic states, in our DFT code, 6 runs (576 atoms): 31 to 73 s each on one H100.", "HSE06 single point of the defect in the perfect supercell, with a search for lower electronic states, in our DFT code, 2 runs (576 atoms): 55 to 61 s each on one H100.", "HSE06 single point of the host alone in the perfect supercell, with a search for lower electronic states, in our DFT code (576 atoms): 46 s on one H200.", "dielectric-dependent r²SCAN hybrid single point of the defect in the perfect supercell, with a search for lower electronic states, in our DFT code (576 atoms): 70 s on one H100.", "dielectric-dependent r²SCAN hybrid single point of the host alone in the perfect supercell, with a search for lower electronic states, in our DFT code (576 atoms): 62 s on one H200."]}